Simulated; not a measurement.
{"formula": "Cs2RbMnF6", "space_group": "I4/m", "property": "orbital make-up of the electronic states", "method": {"name": "r²SCAN+U (U = 1.7 eV on Mn), with Löwdin's projections of the states", "program": "our DFT code", "known_error": "In our tests on eleven compounds of Cr to Ni, VASP's U, which acts on other orbitals than our DFT code's, gave the d states 1 to 9 points more of the valence edge, in one made the lowest empty state another band's, and moved the d states' centre up by up to 0.4 eV and the anion's p down by up to 0.6 in the five where those were compared, while another choice of orbitals often changes a share by 10 to 60% of itself."}, "notes": ["Our DFT code projects the states on free atoms' orbitals, made orthogonal by Löwdin's method, and our own script averages over energy, so counts and shares are approximate.", "A shell's centre is the mean energy of the middle 80% of its filled states, over all its element's atoms, and its marks are the means around their 10% and 90% points. Its count includes its share of the bonds, so a formally empty shell has one too.", "What a shell has below the lowest energy that is counted, as in the 2s bands of N, O and F, is left out, so its count can be short.", "Energies are from the valence-band top, and states are counted down to −12 eV, or −17 for Cs 5p and Rb 4p. A shell may have gaps between its marks, so its centre is a mean and needn't be a level. Weight in a distant band can pull a mark far out, and the centre too.", "The U lowers the filled states of the shell that it acts on and raises the empty ones, so these figures depend on its size.", "The shares of the highest filled and the lowest empty state are means over any states that are degenerate with them. Those within 0.3 eV can differ, since a flatter band nearby can outweigh that state.", "The rest of the states lies in shells that aren't named, such as most elements' outer s, or in no orbital, as between the atoms. Most metals' empty p shells aren't projected on, so their neighbours' counts and shares take in part of that weight.", "The empty d shell of Cs isn't projected on, so the other atoms' shares take in part of that weight.", "These states are calculated without spin–orbit coupling, which would split Cs 5p and Rb 4p.", "The remaining notes are on the crystal's structure and ground state.", "In our tests on five chlorides and bromides, the gap in r²SCAN with a U was up to 1.5 eV too narrow. We have tested no fluoride, whose gap may be several eV too narrow.", "r²SCAN+U can choose the wrong magnetic order, or give one to a crystal that really has none."], "caution": "The crystal's structure or ground state is in some doubt; see the notes after the results.", "structure": {"cell": {"a": 6.417, "c": 9.531}, "sites": [["Cs", "4d", 0, 0.5, 0.25], ["Rb", "2a", 0, 0, 0], ["Mn", "2b", 0, 0, 0.5], ["F", "4e", 0, 0, 0.2796], ["F", "8h", 0.2896, 0.2979, 0]], "relaxed_in": "r²SCAN+U (U = 1.7 eV on Mn)", "starting_structure": "a calculated one from the Open Quantum Materials Database"}, "values": {"filled_shells": {"Cs 5p": {"electrons_per_atom": 6.0, "centre_eV": -7.19, "lower_mark_eV": -7.4, "upper_mark_eV": -6.6}, "Rb 4p": {"electrons_per_atom": 6.0, "centre_eV": -9.39, "lower_mark_eV": -9.5, "upper_mark_eV": -8.3}, "Mn 3d": {"electrons_per_atom": 4.8, "centre_eV": -3.84, "lower_mark_eV": -5.8, "upper_mark_eV": -1.0}, "F 2p": {"electrons_per_atom": 5.7, "centre_eV": -3.56, "lower_mark_eV": -5.3, "upper_mark_eV": -2.4}}, "shares_within_0.3_eV_of_the_valence_band_top_percent": {"Mn 3d": 50, "F 2p": 47, "the rest": 3}, "shares_within_0.3_eV_of_the_conduction_band_bottom_percent": {"Mn 3d": 65, "F 2p": 31, "the rest": 4}, "shares_of_the_highest_filled_state_percent": {"F 2p": 49, "Mn 3d": 48, "the rest": 3}, "shares_of_the_lowest_empty_state_percent": {"Mn 3d": 65, "F 2p": 29, "the rest": 6}, "other_spins_edge_below_the_valence_band_top_eV": 2.25, "other_spins_edge_above_the_conduction_band_bottom_eV": 2.04, "top_and_bottom_have_opposite_spins": false}, "ground_state": {"method": "r²SCAN+U", "program": "our DFT code", "energy_above_hull_meV_per_atom": 0, "magnetic_order": "ferromagnetic", "kind_of_order_is_decided_in_this_method": false}, "notes_on_the_results": {"notes": ["The highest energy at which Cs 5p holds most of the states is −6.87 eV, and the next band begins 0.80 eV above that. The highest energy at which Rb 4p holds most of the states is −9.22 eV, and the next band begins 1.55 eV above that.", "The remaining notes are on the crystal's structure and ground state.", "The crystal's structure is within 0.1 Å of space group I4/mmm.", "The magnetic order is undecided, since the lowest states are too close to rank with confidence.", "The electrons with a U may settle in several states, and this is the lowest that a search found in this cell."]}, "run_times": {"this_property": ["Our DFT code, r²SCAN+U single point with density of states (10 atoms, 6×6×6 k-mesh, 12×12×12 k-mesh for the density of states, spin-polarised): 63 s on 16 vCPUs (Intel Xeon)."]}}